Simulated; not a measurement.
{"formula": "NbVO4", "space_group": "P2/c", "property": "magnetic ground state among collinear orders", "method": {"name": "r²SCAN+U (U = 1 eV on V)", "program": "dft", "known_error": "On oxides and halides with a U in our tests, it told rightly whether a magnet has a net moment or is an antiferromagnet in 158 of 184, missed measured ordered moments by 0.3 μB on average, and gave an order to 10 of 11 that really have none. Its competing phases and elements may have used one too. Put on one zero, their energies agreed within 0.13 meV per atom in nine of ten, but about one magnetic run in fifty ended in another state."}, "notes": ["The moments are spins alone, and a site's is that within a sphere whose radius is about 0.4 of its atom's shortest bond.", "In our tests on oxides, the gap in r²SCAN with a U missed measured ones by 0.5 eV on average, and was about as often too wide as too narrow."], "caution": "Some of these results are doubtful; see the notes after them.", "values": {"magnetic_order": "antiferromagnetic", "kind_of_order_is_decided_in_this_method": true, "net_moment_μB_per_formula_unit": 0.0, "site_moments_μB": {"V": [1.51, -1.51]}, "list_of_orders": [{"order": "the ground state's order (spins opposed in all of the V–V pairs at 3.09 Å, all at 4.57 Å, all at 4.65 Å and none at 5.58 Å)", "energy_meV_per_magnetic_atom": -8.9}, {"order": "spins opposed in all of the V–V pairs at 3.09 Å, none at 4.57 Å, all at 4.65 Å and all at 5.58 Å", "energy_meV_per_magnetic_atom": -8.5}, {"order": "spins opposed in all of the V–V pairs at 3.09 Å, none at 4.57 Å, none at 4.65 Å and all at 5.58 Å", "energy_meV_per_magnetic_atom": -6.9}, {"order": "spins opposed in all of the V–V pairs at 3.09 Å, all at 4.57 Å, none at 4.65 Å and none at 5.58 Å", "energy_meV_per_magnetic_atom": -6.6}, {"order": "parallel spins", "energy_meV_per_magnetic_atom": 0}]}, "structure": {"cell": {"a": 4.655, "b": 5.588, "c": 5.044, "beta": 91.82}, "sites": [["Nb", "2e", 0, 0.1814, 0.25], ["V", "2f", 0.5, 0.6566, 0.25], ["O", "4g", 0.2245, 0.1164, 0.5816], ["O", "4g", 0.2696, 0.3831, 0.0891]], "relaxed_in": "r²SCAN+U (U = 1 eV on V)", "starting_structure": "a calculated one from the Open Quantum Materials Database"}, "ground_state": {"method": "r²SCAN+U", "program": "dft", "energy_above_hull_meV_per_atom": 0}, "notes_on_the_results": {"notes": ["By their coarse meshes of k-points, the list's energies can be several meV off.", "Spins are opposed in all of the V–V pairs at 3.07 Å. The spins form alternating (1 0 −2) layers, 2.2 Å apart.", "This is the lowest state found from 13 collinear starts. The list's distances and energies, per V, are from rougher runs with fewer k-points, on the structure relaxed from parallel spins. With the two compared states relaxed and with the full k-points, this state lies 10.8 meV per V below parallel spins. The list leaves out further states, from −4.3 up.", "The electrons with a U may settle in several states, and this is the lowest that a search found in this cell."]}}